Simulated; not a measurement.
{"formula": "LaGaO3", "space_group": "Imma", "property": "band gap under pressure", "method": {"name": "r²SCAN, from cells of slightly less and more volume with the shape and atoms relaxed, at 0 K", "program": "dft", "known_error": "In our tests of r²SCAN on nine mostly stiff crystals without moments, the gap's dE/d ln V was on average 1.0 eV from the measured one and its dE/dP 7 meV per GPa, though a soft crystal's error per GPa can be many times that."}, "notes": ["The remaining notes are on the crystal's structure and ground state.", "A measured crystal that otherwise matches it is reported with a distortion to a lower symmetry, which the calculated one lacks.", "The gap in r²SCAN is typically 20 to 30% too narrow, by our tests."], "caution": "Some of these results are doubtful; see the notes after them.", "structure": {"cell": {"a": 5.487, "b": 7.759, "c": 5.539}, "sites": [["La", "4e", 0, 0.25, 0.4943], ["Ga", "4a", 0, 0, 0], ["O", "4e", 0, 0.25, 0.9273], ["O", "8g", 0.25, 0.0394, 0.25]], "relaxed_in": "r²SCAN", "starting_structure": "a calculated one from the Materials Project"}, "values": {"gap_slope_with_pressure_meV_per_GPa": null, "gap_slope_with_log_volume_eV": null, "least_direct_gap_slope_with_log_volume_eV": null, "hydrostatic_bulk_modulus_GPa": 186}, "measured": ["The measured bulk modulus is 172 GPa, from the unit cell's compression, for the crystal whose published structure has space group Pnma (quoted by Ardit, Journal of Physics and Chemistry of Solids, 2015).", "A bulk modulus that is fitted to volumes under pressure depends on how fast the fit lets it rise with pressure, and can be off by several per cent. At room temperature it also tends to lie below its value at 0 K.", "Measured on LaGaO3 (Pnma): bulk modulus 165 GPa (second-order Birch-Murnaghan fit to published V-P data)."], "ground_state": {"method": "r²SCAN", "program": "dft", "energy_above_hull_meV_per_atom": 0, "band_gap_eV": 4.19, "magnetic_order": "none"}, "notes_on_the_results": {"notes": ["With 2% less and more volume (steps of 0.02 in ln V), and the shape and atoms relaxed, the pressure changes by +3.89 and −3.54 GPa, which is a bulk modulus of 186 GPa. Each 1% of volume changes a by 0.33%, b by 0.40% and c by 0.27%.", "The r²SCAN gap changes by +130 meV when squeezed and by −174 meV when stretched. Those make no single slope. The squeezed side alone gives a dE/d ln V of −6.48 eV and the stretched side −8.69, and neither counts as a result.", "The least direct gap changes by +104 meV when squeezed and by −151 meV when stretched. Those make no single slope. The squeezed side alone gives a dE/d ln V of −5.21 eV and the stretched side −7.54, and neither counts as a result.", "Its elastic constants didn't settle whether the structure is mechanically stable, and these results are for it with its symmetry kept."]}, "run_times": {"this_property": ["r²SCAN relaxation in a fixed cell, 6 runs (10 atoms, 7×7×7 k-mesh): from 5 s (1 step) to 13 s (4 steps) on 16 vCPUs (AMD EPYC), summing to 53 s.", "r²SCAN single point with band energies, 3 runs (10 atoms): from 8 s (72 k-points, bands at 46 k-points) to 10 s (4×4×4 k-mesh, bands at 46 k-points) on 4 vCPUs (AMD EPYC), summing to 27 s.", "Together these used 16 vCPU-minutes."]}}